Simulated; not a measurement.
{"formula": "BaAg2MnV2O8", "space_group": "P-3", "property": "surface energy and band edges", "of": {"face": "(0 1 -1 2)", "termination": "O, with AgO2 at 1.00 Å beneath it as cut"}, "method": {"name": "r²SCAN+U (U = 1.7 eV on Mn and 1 eV on V) on a slab", "program": "dft"}, "notes": ["The cut isn't flat, but goes round some atoms.", "The cut breaks 11.9 Ba–O (2.86 to 3.21 Å), 6.0 Ag–O (2.32 to 2.43 Å) and 3.0 Mn–O (2.14 Å) bonds per nm², for the two new faces together.", "With a U, the d or f electrons at a face may have several states, and no other was sought.", "The slab is bare and stoichiometric. A learned potential (PET-OMat) chose its cut and starting positions, from which r²SCAN+U relaxed it, with its middle held.", "The remaining notes are on the crystal's structure and ground state.", "In our tests on oxides, the gap in r²SCAN with a U missed measured ones by 0.5 eV on average, and was about as often too wide as too narrow.", "r²SCAN+U can choose the wrong magnetic order, or give one to a crystal that really has none."], "caution": "Some of these results are doubtful; see the notes after them.", "structure": {"cell": {"a": 5.557, "c": 7.286}, "sites": [["Ag", "2d", "1/3", "2/3", 0.3183], ["Ba", "1a", 0, 0, 0], ["Mn", "1b", 0, 0, 0.5], ["V", "2d", "1/3", "2/3", 0.7548], ["O", "2d", "1/3", "2/3", 0.9848], ["O", "6g", 0.0866, 0.3366, 0.6821]], "relaxed_in": "r²SCAN+U (U = 1.7 eV on Mn and 1 eV on V)", "starting_structure": "a measured one from the Crystallography Open Database", "slab": {"atoms": 84, "thickness_A": 17.4, "surface_cell": {"a": 5.56, "b": 12.07, "gamma": 90.0}}}, "values": {"surface_energy_J_per_m2": null, "ionisation_energy_eV": null, "electron_affinity_eV": null}, "ground_state": {"method": "r²SCAN+U", "program": "dft", "energy_above_hull_meV_per_atom": 8, "magnetic_order": "ferromagnetic", "kind_of_order_is_decided_in_this_method": false}, "notes_on_the_results": {"notes": ["More than 3.5 Å below the face, neighbouring atoms move 0.5 Å against each other as the slab relaxes, so it may no longer be a piece of this crystal. So its figures are unreliable, and none is given as a value.", "The remaining notes are on the crystal's structure and ground state.", "The magnetic order is undecided, since the lowest states are too close to rank with confidence.", "The gap depends on the order: in r²SCAN+U and on the same k-points, another state, with opposed spins and no net moment, has a gap that is 0.06 eV wider."], "on_the_method": {"known_error": "None applies, since it gives no value."}}, "run_times": {"this_property": ["The learned potential PET-OMat, first guess at the structure, which DFT may not use (14 atoms): 9 s on 4 vCPUs (AMD EPYC).", "The learned potential PET-OMat, screening and relaxations of candidate slabs, 4 runs: from 2.7 min (at most 96 atoms, 1 face) to 11 min (at most 96 atoms, 12 faces) on 16 vCPUs (AMD EPYC), summing to 23 min.", "r²SCAN+U relaxation in a fixed cell, 8 runs (spin-polarised, cell with vacuum): from 63 s (42 atoms, 9 k-points, 8 steps) to 2.8 min (84 atoms, 6 k-points, 8 steps) on 16 vCPUs (AMD EPYC), summing to 13 min.", "r²SCAN+U single point, 12 runs (spin-polarised): from 20 s (42 atoms, 6 k-points, cell with vacuum) to 1.9 min (84 atoms, 8 k-points, cell with vacuum) on 16 vCPUs (AMD EPYC), summing to 11 min.", "r²SCAN+U single point, 2 runs (14 atoms, spin-polarised): 29 s (60 k-points) and 33 s (72 k-points) on 4 vCPUs (AMD EPYC).", "r²SCAN+U single point with band energies, 4 runs (spin-polarised, cell with vacuum): from 2.9 min (70 atoms, 12 k-points, bands at 29 k-points) to 4.9 min (84 atoms, 8 k-points, bands at 22 k-points) on 16 vCPUs (AMD EPYC), summing to 16 min.", "r²SCAN+U single point with band energies (14 atoms, 36 k-points, bands at 1 k-point, spin-polarised): 16 s on 4 vCPUs (AMD EPYC).", "HSE06 single point with band energies (14 atoms, 36 k-points, bands at 1 k-point, spin-polarised): 32 s on 16 vCPUs (Intel Xeon).", "HSE06 single point, unfinished (56 atoms, 6 k-points, spin-polarised, cell with vacuum): 5.0 h on 16 vCPUs (AMD EPYC).", "HSE06 single point, 2 runs (42 atoms, 6 k-points, spin-polarised, cell with vacuum): 33 to 39 min each on 16 vCPUs (AMD EPYC).", "Together these used 116 vCPU-hours.", "These runs were for 4 cuts of its faces together."]}}